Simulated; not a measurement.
{"material": "amorphous SiO₂/largely crystalline HfO₂ with an oxide layer of 75% P and 25% Nd", "family": "dipole layers between amorphous silica and largely crystalline hafnia", "design": {"dopant": "P", "codopant": "Nd", "share": 25}, "added_cations_1e14_per_cm2": {"Nd": 1.81, "P": 5.44}, "method": "Learned potentials made this structure. NEP89 quenched the two films, and PET-MAD relaxed them, and then, with every mass set to 25 u, melted the middle of the stack at 5000 K, held it at 3200 K for 4.5 ps, cooled it to 1400 K in 9 ps and then to 100 K, and relaxed it. r²SCAN in our DFT code at 500 eV (PAW, Γ point, dipole correction) then relaxed it for up to 12 steps, towards 0.12 eV/Å. Atoms tagged 0 stayed where the potentials put them, and those tagged 2 moved as one body. The undoped stacks' and crystalline oxides' values were calculated beforehand in our DFT code, with the same PAW files. A threshold shift is the vacuum step of a blank, which is the same stack with a layer of HfO₂, less this stack's. The learned potential is poor for open 4f shells, so it melted La in place of Nd, and only the DFT relaxation tells the two apart. There Nd is trivalent, with its 4f electrons held in the core, so their levels are left out of the gap. In trials with P alone, no chain of bonds joined the silica to the hafnia in 3 of 16 cells. The shift of such a cell is that of two separate faces with the oxide between them, and not of a bonded gate stack.", "check_against_measurements": "This method missed its check: for six elements, differences between mean shifts were 0.32 V off, where 0.25 was allowed and predicting no change gives 0.44. That supports a large change's direction, and not its size. The other quantities are unchecked. No measured shift was compared for Nd. No measured shift was compared for P.", "limits": "There is no silicon channel, gate metal or fixed charge, and the layer was put at the interface by hand. The potentials have no explicit long-range electrostatics. PET-MAD's energies favour large dipoles more than r²SCAN's do, so it probably exaggerates differences between layers. The slab's free faces can set its gap. The melt's height is fixed by an assumed volume for each oxide, which the added thickness mostly repeats.", "note": "This is one small glass. Its step scatters from glass to glass by 0.6 to 1.2 V, depending on the layer, so only the mean of many is a prediction. A state's shares are as our DFT code divides it among the atoms, and another division would give other shares.", "caution": "Some of these results are doubtful; see the notes after them.", "zero_of_the_shifts": "The blank only adds HfO₂ to HfO₂, which should shift nothing, yet its vacuum step lies 0.26 ± 0.05 V from that of the stack with no layer, for an unknown cause. So the zero of these shifts is unsure by about that much, and those from the blank were mostly more negative than the measured ones.", "threshold_shift_of_all_cells_V": {"mean": -0.706, "standard_error": 0.099, "cells": 126, "mean_from_the_stack_with_no_layer": -0.432}, "r2SCAN": {"vacuum_step_hafnia_less_silica_eV": 0.317, "slab_gap_eV": 3.762, "highest_filled_state_shares": {"O": 0.95, "Si": 0.0, "Hf": 0.05, "P": 0.0, "Nd": 0.0}, "lowest_empty_state_shares": {"O": 0.68, "Si": 0.23, "Hf": 0.0, "P": 0.0, "Nd": 0.09}, "threshold_shift_V": -1.371, "largest_force_left_eV_per_angstrom": 0.062, "dopants": {"Nd": {"effective_coordination_number": 5.33, "oxygen_bond_angstrom": 2.351, "share_of_its_oxygens_on_Si": 0.09, "share_of_its_oxygens_on_Hf": 0.45}, "P": {"effective_coordination_number": 3.93, "oxygen_bond_angstrom": 1.538, "share_of_its_oxygens_on_Si": 0.0, "share_of_its_oxygens_on_Hf": 0.68}}, "Si_O_Si_bridges": 48, "oxygens_on_one_Si": 0, "O_O_bonds": 0}, "structure_from_the_learned_potentials": {"cell_angstrom": [10.5, 10.5, 30.0], "elements": "O Si O O O Si Si Si Si O O Si O O Si O O Si O O O Si O O O O O Si Si Si O O O O O Si O Si O Si O O O Si Si O O O Si Si O O Si O Si O O O O O O Si O O Si O O O O O O Si Hf O O Hf O Hf O Hf O O Hf O Hf O O O O O Hf Hf Hf O O Hf O O O Hf O Hf O Hf O O O O Hf Hf Hf Hf O Hf O O O Hf O O O O O Hf O Hf O O O O Hf O O O O Hf O O O O O Hf O O O P O O O P O O O O O O O O Nd O P O P O Nd O P O O P", "tags": "00010110100001111010110111100011010001011100000110011110100001100101011122221121112222111111222122112222111122111222211221212211111221112122221111111111111111111111111111", "positions_angstrom": [[9.705, 2.914, 5.176], [5.353, 4.503, 6.587], [2.316, 9.972, 5.701], [6.136, 3.716, 10.499], [0.91, 6.389, 7.516], [9.213, 6.266, 11.71], [5.243, 10.444, 11.586], [0.956, 6.766, 5.917], [1.608, 7.046, 11.54], [6.154, 0.969, 7.782], [7.594, 1.298, 5.614], [10.492, 2.656, 8.326], [0.578, 3.699, 7.231], [7.663, 8.669, 10.116], [4.939, 2.66, 10.784], [1.514, 7.243, 9.928], [2.206, 10.092, 10.096], [9.18, 1.547, 5.953], [5.286, 10.078, 9.998], [6.654, 5.392, 6.207], [1.078, 3.689, 11.578], [2.284, 9.903, 11.713], [1.204, 1.643, 8.704], [1.003, 0.201, 12.332], [8.066, 7.345, 12.333], [5.604, 1.523, 11.749], [9.119, 4.649, 11.913], [7.882, 5.614, 7.213], [3.874, 9.891, 6.237], [2.011, 6.292, 8.702], [0.148, 6.791, 12.196], [6.423, 6.285, 9.869], [5.508, 2.968, 6.07], [2.592, 5.799, 11.841], [10.183, 0.298, 5.603], [0.75, 9.684, 6.166], [4.953, 0.424, 5.535], [7.742, 7.188, 9.465], [9.308, 1.839, 7.551], [2.413, 4.406, 11.016], [10.165, 0.076, 10.068], [3.653, 3.445, 11.34], [0.666, 5.363, 5.094], [6.073, 1.426, 6.217], [3.725, 6.947, 6.4], [9.153, 5.271, 6.368], [5.13, 4.514, 8.208], [2.249, 4.832, 9.434], [10.012, 3.428, 11.262], [10.303, 4.247, 5.91], [4.221, 5.457, 5.942], [9.883, 3.355, 9.65], [0.998, 0.086, 9.121], [8.899, 9.929, 12.199], [6.315, 4.75, 9.293], [3.804, 10.355, 7.801], [9.586, 1.989, 11.887], [2.442, 7.147, 5.464], [4.506, 8.368, 6.162], [0.769, 9.697, 7.799], [0.193, 8.203, 5.7], [7.781, 8.883, 11.725], [6.31, 9.38, 12.285], [7.91, 7.113, 7.863], [4.909, 0.551, 8.751], [2.216, 8.366, 12.191], [7.689, 4.542, 8.434], [4.399, 1.925, 9.442], [3.37, 6.848, 7.996], [3.761, 10.325, 12.217], [9.064, 6.504, 10.116], [10.038, 0.45, 11.646], [0.95, 6.547, 24.467], [0.942, 2.544, 22.899], [0.95, 5.07, 23.083], [4.448, 1.293, 24.48], [6.226, 3.371, 21.238], [0.856, 1.911, 17.592], [2.7, 5.396, 24.9], [9.555, 10.256, 19.551], [8.174, 8.668, 19.333], [7.587, 5.575, 14.488], [6.198, 3.956, 23.373], [6.2, 0.144, 24.906], [0.947, 1.29, 24.479], [7.946, 10.323, 23.085], [9.386, 5.22, 18.053], [2.309, 4.308, 21.076], [10.249, 6.462, 20.454], [7.186, 0.426, 15.392], [4.332, 3.655, 20.621], [3.059, 0.115, 19.817], [7.949, 6.546, 24.47], [4.445, 7.793, 22.892], [0.948, 10.325, 23.078], [7.591, 1.534, 17.123], [2.697, 2.586, 24.854], [7.944, 2.546, 22.894], [9.476, 1.228, 17.808], [1.174, 5.441, 19.654], [6.201, 7.836, 24.847], [7.948, 1.294, 24.478], [4.449, 10.321, 23.091], [2.698, 3.954, 23.378], [9.698, 9.107, 21.244], [4.91, 8.221, 18.999], [4.634, 5.93, 15.938], [9.694, 1.257, 20.954], [6.198, 9.208, 23.375], [9.698, 9.21, 23.364], [6.315, 9.64, 19.452], [8.562, 4.906, 15.98], [0.865, 3.411, 19.022], [4.449, 6.54, 24.475], [2.692, 7.839, 24.845], [9.691, 2.59, 24.856], [7.944, 7.796, 22.885], [0.898, 2.417, 20.802], [2.622, 6.791, 19.576], [9.7, 5.401, 24.897], [4.448, 5.07, 23.084], [2.553, 9.533, 18.087], [9.699, 7.841, 24.835], [4.274, 7.467, 20.768], [4.445, 2.542, 22.894], [2.697, 9.207, 23.37], [3.066, 1.796, 17.633], [9.693, 3.731, 21.227], [1.055, 0.785, 19.383], [6.132, 8.688, 21.228], [8.598, 7.433, 20.833], [9.7, 0.146, 24.895], [6.199, 5.394, 24.898], [7.645, 0.822, 19.542], [4.935, 0.535, 19.599], [8.079, 2.534, 20.78], [2.694, 0.144, 24.898], [3.979, 3.479, 16.051], [7.948, 5.073, 23.082], [0.951, 7.795, 22.881], [6.195, 2.587, 24.849], [9.697, 3.958, 23.379], [4.747, 5.58, 20.579], [2.984, 9.162, 21.152], [7.089, 5.321, 17.393], [6.694, 9.528, 15.889], [0.07, 9.126, 18.101], [7.602, 8.399, 15.403], [5.268, 9.046, 15.56], [4.258, 2.71, 17.444], [5.597, 2.06, 17.248], [1.588, 8.234, 16.266], [10.498, 5.499, 15.476], [2.42, 5.133, 15.068], [7.797, 3.486, 18.946], [1.032, 3.378, 16.195], [7.618, 5.854, 19.847], [1.109, 0.234, 16.44], [3.485, 7.402, 17.404], [4.59, 4.662, 13.832], [1.257, 9.396, 17.173], [2.916, 1.912, 20.737], [7.963, 5.013, 18.634], [4.311, 3.733, 18.576], [6.087, 7.031, 14.164], [6.799, 9.88, 17.42], [1.223, 4.891, 16.114], [8.272, 3.003, 16.024], [1.681, 5.506, 17.435], [3.987, 4.783, 15.17]]}, "structure_after_r2SCAN": {"cell_angstrom": [10.5, 10.5, 30.0], "elements": "O Si O O O Si Si Si Si O O Si O O Si O O Si O O O Si O O O O O Si Si Si O O O O O Si O Si O Si O O O Si Si O O O Si Si O O Si O Si O O O O O O Si O O Si O O O O O O Si Hf O O Hf O Hf O Hf O O Hf O Hf O O O O O Hf Hf Hf O O Hf O O O Hf O Hf O Hf O O O O Hf Hf Hf Hf O Hf O O O Hf O O O O O Hf O Hf O O O O Hf O O O O Hf O O O O O Hf O O O P O O O P O O O O O O O O Nd O P O P O Nd O P O O P", "tags": "00010110100001111010110111100011010001011100000110011110100001100101011122221121112222111111222122112222111122111222211221212211111221112122221111111111111111111111111111", "positions_angstrom": [[9.705, 2.914, 5.176], [5.353, 4.503, 6.587], [2.316, 9.972, 5.701], [6.139, 3.707, 10.492], [0.91, 6.389, 7.516], [9.192, 6.243, 11.73], [5.236, 10.44, 11.588], [0.956, 6.766, 5.917], [1.587, 7.038, 11.543], [6.154, 0.969, 7.782], [7.594, 1.298, 5.614], [10.492, 2.656, 8.326], [0.578, 3.699, 7.231], [7.652, 8.666, 10.11], [4.941, 2.658, 10.794], [1.502, 7.233, 9.926], [2.202, 10.088, 10.089], [9.18, 1.547, 5.953], [5.283, 10.078, 9.995], [6.654, 5.392, 6.207], [1.077, 3.655, 11.542], [2.274, 9.902, 11.713], [1.204, 1.643, 8.704], [0.993, 0.207, 12.317], [8.029, 7.331, 12.318], [5.602, 1.517, 11.748], [9.114, 4.625, 11.885], [7.882, 5.614, 7.213], [3.874, 9.891, 6.237], [2.011, 6.292, 8.702], [0.127, 6.785, 12.189], [6.413, 6.283, 9.856], [5.508, 2.968, 6.07], [2.568, 5.787, 11.836], [10.183, 0.298, 5.603], [0.75, 9.684, 6.166], [4.953, 0.424, 5.535], [7.74, 7.184, 9.47], [9.308, 1.839, 7.551], [2.408, 4.398, 11.009], [10.156, 0.07, 10.058], [3.659, 3.454, 11.342], [0.666, 5.363, 5.094], [6.073, 1.426, 6.217], [3.725, 6.947, 6.4], [9.153, 5.271, 6.368], [5.13, 4.514, 8.208], [2.254, 4.83, 9.422], [10.005, 3.41, 11.25], [10.303, 4.247, 5.91], [4.221, 5.457, 5.942], [9.873, 3.356, 9.634], [0.993, 0.086, 9.127], [8.895, 9.905, 12.18], [6.314, 4.746, 9.296], [3.804, 10.355, 7.801], [9.568, 1.974, 11.862], [2.442, 7.147, 5.464], [4.506, 8.368, 6.162], [0.769, 9.697, 7.799], [0.193, 8.203, 5.7], [7.759, 8.876, 11.721], [6.301, 9.383, 12.278], [7.91, 7.113, 7.863], [4.909, 0.551, 8.751], [2.187, 8.367, 12.178], [7.689, 4.542, 8.434], [4.4, 1.923, 9.444], [3.37, 6.848, 7.996], [3.748, 10.333, 12.202], [9.048, 6.493, 10.13], [10.025, 0.436, 11.642], [1.41, 6.377, 24.429], [1.402, 2.375, 22.861], [1.41, 4.9, 23.045], [4.908, 1.123, 24.442], [6.69, 3.224, 21.185], [1.308, 1.75, 17.554], [3.16, 5.226, 24.862], [10.009, 10.09, 19.502], [8.636, 8.5, 19.273], [8.117, 5.565, 14.477], [6.658, 3.786, 23.335], [6.66, -0.025, 24.868], [1.407, 1.12, 24.441], [8.406, 10.153, 23.047], [9.851, 5.062, 18.017], [2.747, 4.135, 21.04], [10.685, 6.307, 20.423], [7.496, 0.402, 15.343], [4.786, 3.503, 20.607], [3.522, -0.046, 19.772], [8.409, 6.376, 24.432], [4.905, 7.624, 22.854], [1.408, 10.155, 23.04], [8.044, 1.446, 17.123], [3.157, 2.417, 24.816], [8.404, 2.376, 22.856], [9.931, 1.074, 17.763], [1.598, 5.263, 19.642], [6.661, 7.666, 24.809], [8.408, 1.124, 24.44], [4.909, 10.151, 23.053], [3.158, 3.784, 23.34], [10.139, 8.942, 21.195], [5.372, 8.038, 18.94], [5.015, 5.85, 15.954], [10.157, 1.098, 20.898], [6.658, 9.038, 23.337], [10.157, 9.041, 23.326], [6.773, 9.459, 19.383], [9.039, 4.777, 15.937], [1.312, 3.242, 18.979], [4.909, 6.371, 24.437], [3.152, 7.669, 24.807], [10.151, 2.42, 24.818], [8.404, 7.626, 22.847], [1.361, 2.245, 20.768], [3.047, 6.62, 19.555], [10.159, 5.231, 24.859], [4.908, 4.9, 23.046], [3.017, 9.362, 18.045], [10.159, 7.671, 24.797], [4.745, 7.319, 20.734], [4.905, 2.372, 22.856], [3.157, 9.037, 23.332], [3.526, 1.662, 17.562], [10.154, 3.574, 21.172], [1.522, 0.625, 19.338], [6.611, 8.498, 21.166], [9.031, 7.282, 20.797], [10.16, -0.024, 24.857], [6.659, 5.224, 24.86], [8.094, 0.666, 19.507], [5.393, 0.354, 19.526], [8.541, 2.378, 20.746], [3.154, -0.026, 24.86], [4.48, 3.371, 16.013], [8.408, 4.903, 23.044], [1.411, 7.625, 22.843], [6.655, 2.417, 24.811], [10.156, 3.788, 23.341], [5.178, 5.428, 20.557], [3.453, 9.002, 21.101], [7.554, 5.181, 17.344], [7.12, 9.482, 15.835], [0.529, 8.974, 18.04], [8.044, 8.415, 15.244], [5.702, 8.909, 15.604], [4.707, 2.593, 17.422], [6.053, 1.956, 17.26], [2.062, 8.066, 16.228], [10.975, 5.358, 15.438], [2.87, 4.954, 15.002], [8.253, 3.315, 18.872], [1.482, 3.217, 16.15], [8.074, 5.676, 19.802], [1.58, 0.072, 16.388], [3.848, 7.215, 17.467], [5.082, 4.635, 13.826], [1.724, 9.238, 17.122], [3.379, 1.747, 20.688], [8.423, 4.852, 18.586], [4.718, 3.615, 18.552], [6.484, 6.947, 14.331], [7.332, 9.768, 17.364], [1.688, 4.723, 16.069], [8.726, 2.878, 15.972], [2.174, 5.331, 17.383], [4.438, 4.681, 15.153]]}, "notes_on_the_results": {"known_limit": "Where our DFT code holds a lanthanide's 4f shell in the core, it uses pslibrary's PAW files with an added f projector. That projector was set by agreement with VASP, so a repeat in VASP isn't wholly independent. "}, "run_times": ["melt and quench of 2 cells with the learned potential PET-MAD, 64 runs (170 atoms): 2,519 to 5,143 s each on 4 vCPUs (AMD EPYC, Intel Xeon).", "r²SCAN relaxation in our DFT code, 127 runs (170 atoms): 147 to 1,183 s each on 16 vCPUs (AMD EPYC, Intel Xeon).", "HSE06 single point in our DFT code, 4 runs (170 atoms): 701 to 963 s each on 16 vCPUs (Intel Xeon).", "r²SCAN relaxation in our DFT code (170 atoms): 905 s on 16 vCPUs (Intel Xeon)."]}